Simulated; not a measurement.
{"formula": "CrAl3", "space_group": "Pmmn", "property": "relaxed structure and formation energy", "method": {"name": "r²SCAN", "program": "dft", "known_error": "On magnetic metals in our tests, it missed measured formation enthalpies by 0.08 eV per atom and volumes by 2% on average. Its competing phases and elements may have used any of our builds. Put on one zero, their energies agreed within 0.13 meV per atom in nine of ten, but about one magnetic run in fifty ended in another state."}, "notes": ["A learned potential took the relaxation's first steps, and DFT finished it. No distortion of lower symmetry was looked for, except any that an order of spins or orbitals brings, so the crystal may be unstable against one.", "In our tests the cohesive energies of 22 transition metals missed by 0.4 eV per atom on average, and a compound carries its elements' errors in proportion.", "The states at the Fermi level are averaged over about 0.1 eV.", "A label such as Cr1 counts that element's sites, in the structure's order.", "The formation energy is relative to antiferromagnetic bcc Cr and fcc Al.", "r²SCAN puts the magnetic metals Cr, Fe and Co too low in energy beside many of their compounds, so one that has been made can seem unstable, most of all where that element is among its competing phases. In our tests, the formation energies of CoSb, Co₂P, Zr₂Co, HfCo₂, FeGe, FeSi and Cr₃Si lay about 0.1 to 0.2 eV per atom above measured ones, but those of Pt's alloys with Cr or Fe (CrPt₃, FePt, FePt₃ and Fe₃Pt) lay about as far below.", "r²SCAN can give a metal moments that are too large, or that the real one lacks, and can choose the wrong order."], "structure": {"origin_choice": 2, "cell": {"a": 5.4, "b": 13.474, "c": 4.854}, "sites": [["Cr", "2a", 0.25, 0.25, 0.0376], ["Cr", "4e", 0.25, 0.5819, 0.6529], ["Al", "2b", 0.25, 0.75, 0.9617], ["Al", "4e", 0.25, 0.0837, 0.3436], ["Al", "4f", 0.0027, 0.25, 0.5292], ["Al", "8g", 0.0006, 0.5841, 0.1542]], "relaxed_in": "r²SCAN", "before_relaxation": {"source": "a calculated one from the Alexandria database", "space_group": "Pmmn", "origin_choice": 2, "cell": {"a": 5.302, "b": 13.378, "c": 4.843}, "sites": [["Cr", "2a", 0.25, 0.25, 0.047], ["Cr", "4e", 0.25, 0.5781, 0.6413], ["Al", "2b", 0.25, 0.75, 0.9322], ["Al", "4e", 0.25, 0.0845, 0.3471], ["Al", "4f", 0.0002, 0.25, 0.5425], ["Al", "8g", 0.0015, 0.5845, 0.1484]]}}, "values": {"formation_energy_eV_per_atom": -0.178, "energy_above_hull_meV_per_atom": 22, "cohesive_energy_eV_per_atom": 3.74, "band_gap_eV": 0.0, "states_at_fermi_level_per_eV_per_atom": 0.25, "unenhanced_sommerfeld_coefficient_mJ_per_K2_per_mol_of_atoms": 0.6, "density_g_per_cm3": 3.75, "volume_Å3_per_atom": 14.71, "magnetic_order": "antiferromagnetic", "kind_of_order_is_decided_in_this_method": true, "net_moment_μB_per_formula_unit": 0.0, "dimensions_of_bonding": 3, "is_polar": false, "nearest_neighbours_Å": {"Al–Al": 2.67, "Cr–Al": 2.69}, "neighbours": {"Cr1": "12 Al at 2.69 to 2.81 Å [anticuboctahedron]", "Cr2": "12 Al at 2.69 to 2.79 Å [cuboctahedron]", "Al1": "4 Cr (2 at 2.70 and 2 at 2.72 Å) and 8 Al (2 at 2.75, 4 at 2.77 and 2 at 2.82 Å) [anticuboctahedron]", "Al2": "4 Cr (2 at 2.69 and 2 at 2.70 Å) and 8 Al (2 at 2.76, 2 at 2.77 and 4 at 2.79 Å) [cuboctahedron]", "Al3": "8 Al at 2.67 to 2.82 Å and 4 Cr (1 at 2.73, 2 at 2.79 and 1 at 2.81 Å) [anticuboctahedron]", "Al4": "8 Al at 2.69 to 2.79 Å and 4 Cr (2 at 2.77 and 2 at 2.78 Å) [cuboctahedron]"}, "shortest_distances_of_other_pairs_Å": {"Cr–Cr": 3.79}, "lowest_mixture_of_other_formulas": [{"formula": "Cr3Al8", "space_group": "C2/m", "share_of_atoms": 0.835, "formation_energy_eV_per_atom": -0.163, "structure_is_by_analogy": true}, {"formula": "Cr7Al45", "space_group": "C2/m", "share_of_atoms": 0.165, "formation_energy_eV_per_atom": -0.088, "structure_is_from": "the Materials Project"}], "energy_above_that_mixture_meV_per_atom": -28}, "measured": ["Measured on CrAl3 (phase not stated): formation enthalpy -12 kcal/mol (298 K).", "Measured on CrAl3 (phase not stated): formation enthalpy -12 kcal/mol, or -0.13 eV/atom (298 K)."], "notes_on_the_results": {"notes": ["The hull is built from a list of measured and predicted phases of these elements, in the same method. Most of those were relaxed by a learned potential and then loosely by DFT, which in a few left the potential's cell as it was. Where a further search of such a phase's structure and magnetic order ended lower and lowers the hull, that result counts.", "The crystal lies 22 meV per atom above another structure of this formula, one from the Materials Project in space group I4/mmm. That structure has a formation energy of −0.201 eV per atom and 14.5 Å³ per atom, and is listed with 4 atoms in its primitive cell. On its own mesh of k-points, that structure's gap is zero in r²SCAN."]}, "run_times": {"relaxation_and_ground_state": ["The learned potential PET-OMat, first guess at the structure, which DFT may not use (24 atoms): 10 s on 4 vCPUs (AMD EPYC).", "r²SCAN single point (24 atoms, 32 k-points, spin-polarised): 30 s on 4 vCPUs (Intel Xeon).", "r²SCAN single point, 30 runs: from 5 s (24 atoms, 120 k-points, light settings) to 43 s (48 atoms, 144 k-points, spin-polarised) on 16 vCPUs, summing to 11 min.", "r²SCAN relaxation, 3 runs (spin-polarised): from 16 s (24 atoms, 120 k-points, 6 steps) to 38 s (48 atoms, 60 k-points, 6 steps) on 16 vCPUs (AMD EPYC), summing to 72 s.", "r²SCAN single point with band energies (48 atoms, 144 k-points, bands at 87 k-points, spin-polarised): 3.0 min on 16 vCPUs (Intel Xeon).", "Together these used 4.1 vCPU-hours."]}}